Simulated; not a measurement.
{"property": "formation energy and charge levels of a defect in a 2D semiconductor or insulator", "host": "monolayer MoTe₂ (2H)", "formula": "MoTe2", "defect": "an interstitial of Mo inside the layer", "symbol": "Mo_i", "series": ["Interstitials in monolayer MoTe₂, with what is put in changing", "Monolayers with Mo as an interstitial, with the host changing"], "method": "Plane-wave PAW DFT in our DFT code, on a free-standing monolayer that repeats only in its plane, with no symmetry and no vibrations. r²SCAN+rVV10 made 98 rough relaxations in a cell of 36 sites at one k-point, from different sites, remade bonds, random moves and net spins, and from the lowest neutral shapes among 120 relaxations in the learned potential PET-MAD and in another. r²SCAN+rVV10 relaxed the lowest few at each charge in the main cell of 108 sites at Γ, and HSE06, which has no dispersion here, relaxed the lowest few of those, and each charge's shape at the next. r²SCAN+rVV10 also tried HSE06's lowest. rev-vdW-DF2 relaxed only r²SCAN+rVV10's lowest, or failing that HSE06's. Each of these three functionals has its own lattice, which is held. Forces were brought under 0.025 eV/Å. The charges from −2 to +2 were tried. The screened hybrid is a single point on HSE06's structure. It is r²SCAN with a share of exact exchange that follows the sheet's calculated screening, from 5% at short range to 100% at long range. Spin–orbit coupling is only in the values that name it, which are single points with any moment along the normal. Each listed charge's lowest state in the main cell was tested by our DFT code's search for lower electronic states. A charged cell is corrected to a lone defect by our own form of the dielectric-slab correction (after Komsa and others, Phys. Rev. X 4, 031044), with r²SCAN+rVV10's static polarisabilities and the far atoms' potentials.", "lab_check_and_known_error": "This kind missed its lab check for levels, sites and ionisation energies, and passed it for the type of doping. The levels were measured by tunnelling in Mo and W dichalcogenides on substrates, while these sheets are free, and are themselves uncertain by 0.1 to 0.35 eV. With spin–orbit shifts added, HSE06's one-electron levels missed 21 measured depths by 0.30 eV on average (14% of the gap, against a mark of 10%), mostly by being shallower, and ordered 87% of clearly different pairs rightly. Its charge transition levels missed 12 by 0.29 eV (15%), the screened hybrid's by 0.27 (14%), and both ordered only 55% rightly. HSE06 had the measured type of doping in 24 of 26 cases, and the site, shape or spin in 10 of 14, some of them measured on thicker crystals, and two hosts' ionisation energies missed by 3% on average. Before doubtful measurements were set aside those were 25 of 29, 10 of 15 and, for three hosts, 6%. No formation energy was checked against a measurement. In r²SCAN+rVV10, and mostly in Mo and W dichalcogenides, a cell about twice as large moved formation energies and levels by 0.02 eV on average (under 1% of the mean energy or gap), though a shallow carrier's can move by 0.2. In that functional VASP repeated 49 formation energies to 0.02 eV on average (0.7% of their mean size), and 99 levels to under 0.01 eV (0.3% of the gap). In 59 cases from across this kind, a search with three times the starts found an HSE06 state that was over 0.1 eV lower (4% of a typical gap) at 10 of 195 charges, by up to 0.85 eV, though at none in a Mo or W dichalcogenide.", "definitions": "A defect counts as named while its guests stay near their sites and no other atom leaves its own by most of a bond. Other defects of the same atoms, such as swaps, weren't searched in full. Charge transition levels are thermodynamic, between the lowest shapes and spins found at each charge, and include the weakly screened energy of charging a sheet in vacuum. Of the band gaps, only the screened hybrid's and G₀W₀'s have that energy too, so a level just beyond another method's edge (a negative depth) can be inside a free sheet's gap. The screened hybrid's depths can be a few tenths of an eV too large, as its gap is mostly wider than G₀W₀'s and lacks spin–orbit coupling. A substrate or a dielectric would narrow the gap, and make donors and acceptors shallower. A carrier spreads over the cell if its mean weight on the outer half of the atoms is over 60% of that on all. A charge that is only such a carrier isn't counted, and a method that doesn't hold a charge has no value for its levels. A defect that is positive at mid-gap acts as a donor, and one that is negative as an acceptor, while a neutral one may still be a deep trap. There two charges are given where a level lies within 0.1 eV, and a neutral defect's spread carrier counts as given up. The screening length is 2π times the in-plane polarisability. One-electron levels are Kohn–Sham eigenvalues above that method's valence band, aligned by the far atoms with no charge correction. They're among the ten bands on either side of the last filled one, less those that spread over the cell. Without spin or spin–orbit coupling each holds two electrons. HSE06's solid reservoirs have r²SCAN+rVV10's cells, which are scaled to its own minimum unless they hold layers, chains or molecules. In a limit that is rich in one of the host's elements, the monolayer sets the other's, and no further compound is considered. A method in which the monolayer is unstable against its elements has no such limits. Heights count from the bent sheet, and nearest atoms are in Å from the defect's middle, with z along the normal. Moments are Hirshfeld's. A small v is a vacancy.", "notes": ["Mo_i(0) has opposed moments in HSE06, which favours them, so it may be a broken-symmetry stand-in for the true spin state. Its largest moment is 0.7 μB there, and 0.0 in r²SCAN+rVV10.", "Mo_i(-1) has opposed moments in HSE06, which favours them, so it may be a broken-symmetry stand-in for the true spin state. Its largest moment is 0.9 μB there, and 0.6 in r²SCAN+rVV10.", "Mo_i(-2) has another spin within 0.05 eV in HSE06, so its spin is undecided.", "Mo_i(-2) has opposed moments in HSE06, which favours them, so it may be a broken-symmetry stand-in for the true spin state. Its largest moment is 0.9 μB there, and 0.7 in r²SCAN+rVV10.", "In the screened hybrid the charge +2 is stable over less than 0.15 eV, which is within the method's error."], "host_values": {"lattice_constants_Å": {"HSE06": [3.512], "r²SCAN+rVV10": [3.54], "rev-vdW-DF2": [3.538]}, "bonds_in_HSE06_Å": {"Mo–Te": [2.7]}, "band_gap_eV": {"HSE06": 1.57, "screened hybrid": 1.9, "r²SCAN+rVV10": 1.17, "rev-vdW-DF2": 1.11, "r²SCAN+rVV10 with spin–orbit coupling": 1.04, "G₀W₀ from r²SCAN, on HSE06's structure": 1.67}, "valence_band_from_the_vacuum_eV": {"HSE06": -5.22, "screened hybrid": -5.4, "r²SCAN+rVV10": -5.08, "rev-vdW-DF2": -5.08, "r²SCAN+rVV10 with spin–orbit coupling": -4.95}, "static_screening_length_in_r²SCAN+rVV10_Å": 67.6, "carriers_trapped_by_the_perfect_sheet": {"about": "In the same cells and methods, the sheet with no defect was searched for a pair of holes or of electrons that traps itself, from joined atoms and broken bonds, and in HSE06 for a single carrier, from a few distortions. A positive depth means that they are lower trapped than in the band, and a negative one that the state is metastable. No barrier to trapping was calculated, and none of this was checked against a measurement.", "states": [{"carriers": "an electron", "structure_in_HSE06": "No bond is made or broken. The largest moment is 0.78 μB, on Mo.", "transition": "(0/-1)", "below_the_conduction_band_eV": {"HSE06": -0.06, "screened hybrid": 0.02}}, {"carriers": "two electrons", "structure_in_HSE06": "No bond is made or broken. The largest moment is 0.80 μB, on Mo.", "transition": "(0/-2)", "below_the_conduction_band_eV": {"HSE06": -0.33, "screened hybrid": -0.24}}]}, "formation_energy_eV_per_formula_unit": {"HSE06": -1.0, "r²SCAN+rVV10": -0.66, "rev-vdW-DF2": -0.53}}, "formation_energy_when_neutral_eV": {"from bcc Mo": {"HSE06": 1.9, "r²SCAN+rVV10": 2.13, "rev-vdW-DF2": 2.18}, "Mo-rich": {"HSE06": 1.9, "r²SCAN+rVV10": 2.13, "rev-vdW-DF2": 2.18}, "Te-rich": {"HSE06": 2.9, "r²SCAN+rVV10": 2.79, "rev-vdW-DF2": 2.71}}, "energy_released_as_the_free_neutral_atom_joins_the_sheet_eV": {"HSE06": 3.37, "r²SCAN+rVV10": 3.86, "rev-vdW-DF2": 4.58}, "charge_with_the_Fermi_level_at_mid_gap": {"HSE06": "0", "screened hybrid": "0", "r²SCAN+rVV10": "0", "rev-vdW-DF2": "0"}, "charges_stable_within_the_gap": {"HSE06": [1, 0, -1], "screened hybrid": [2, 1, 0, -1]}, "charge_transition_levels": [{"transition": "(+2/+1)", "from_the_vacuum_eV": {"HSE06": -5.5, "screened hybrid": -5.38, "r²SCAN+rVV10": -5.44, "rev-vdW-DF2": -5.36, "r²SCAN+rVV10 with spin–orbit coupling": -5.44}, "above_the_valence_band_eV": {"HSE06": -0.28, "screened hybrid": 0.02, "r²SCAN+rVV10": -0.37, "rev-vdW-DF2": -0.28, "r²SCAN+rVV10 with spin–orbit coupling": -0.49}, "below_the_conduction_band_eV": {"HSE06": 1.85, "screened hybrid": 1.89, "r²SCAN+rVV10": 1.54, "rev-vdW-DF2": 1.39, "r²SCAN+rVV10 with spin–orbit coupling": 1.53}}, {"transition": "(+1/0)", "from_the_vacuum_eV": {"HSE06": -4.82, "screened hybrid": -4.75, "r²SCAN+rVV10": -4.82, "rev-vdW-DF2": -4.92, "r²SCAN+rVV10 with spin–orbit coupling": -4.8}, "above_the_valence_band_eV": {"HSE06": 0.4, "screened hybrid": 0.64, "r²SCAN+rVV10": 0.26, "rev-vdW-DF2": 0.16, "r²SCAN+rVV10 with spin–orbit coupling": 0.15}, "below_the_conduction_band_eV": {"HSE06": 1.17, "screened hybrid": 1.26, "r²SCAN+rVV10": 0.92, "rev-vdW-DF2": 0.95, "r²SCAN+rVV10 with spin–orbit coupling": 0.89}}, {"transition": "(0/-1)", "from_the_vacuum_eV": {"HSE06": -3.98, "screened hybrid": -3.91, "r²SCAN+rVV10": -3.97, "rev-vdW-DF2": -3.96, "r²SCAN+rVV10 with spin–orbit coupling": -3.95}, "above_the_valence_band_eV": {"HSE06": 1.23, "screened hybrid": 1.49, "r²SCAN+rVV10": 1.1, "rev-vdW-DF2": 1.12, "r²SCAN+rVV10 with spin–orbit coupling": 1.0}, "below_the_conduction_band_eV": {"HSE06": 0.34, "screened hybrid": 0.42, "r²SCAN+rVV10": 0.07, "rev-vdW-DF2": -0.01, "r²SCAN+rVV10 with spin–orbit coupling": 0.04}}, {"transition": "(-1/-2)", "from_the_vacuum_eV": {"HSE06": -3.48, "screened hybrid": -3.4, "r²SCAN+rVV10": -3.44, "rev-vdW-DF2": -3.37, "r²SCAN+rVV10 with spin–orbit coupling": -3.42}, "above_the_valence_band_eV": {"HSE06": 1.74, "screened hybrid": 2.0, "r²SCAN+rVV10": 1.64, "rev-vdW-DF2": 1.71, "r²SCAN+rVV10 with spin–orbit coupling": 1.52}, "below_the_conduction_band_eV": {"HSE06": -0.17, "screened hybrid": -0.09, "r²SCAN+rVV10": -0.46, "rev-vdW-DF2": -0.6, "r²SCAN+rVV10 with spin–orbit coupling": -0.49}, "notes_on_the_results": {"caution": ["In HSE06 and the screened hybrid the perfect sheet's own level for trapped electrons is deeper than this one or within 0.2 eV of it, so in this step the defect holds them little better, if at all."]}}], "agreement_of_the_methods": "HSE06, r²SCAN+rVV10 and rev-vdW-DF2 agree on the sign of the formation energy from the elements, and span 0.28 eV, or 13% of the largest. HSE06, screened hybrid, r²SCAN+rVV10 and rev-vdW-DF2 agree on its charge at mid-gap. From the vacuum, the 4 functionals' (+2/+1) levels span 0.14 eV, or 9% of HSE06's gap. From the vacuum, the 4 functionals' (+1/0) levels span 0.17 eV, or 11% of HSE06's gap. From the vacuum, the 4 functionals' (0/-1) levels span 0.07 eV, or 4% of HSE06's gap. From the vacuum, the 4 functionals' (-1/-2) levels span 0.11 eV, or 7% of HSE06's gap.", "states": [{"charge": 2, "method": "HSE06", "net_spin_μB": 0, "structure": "One Mo lies in the sheet's middle plane, in a hollow, with 3 Mo at 2.47 Å and 6 Te at 2.73 Å. Of the host's atoms, these have drawn together: Mo–Mo from 3.51 to 3.14 Å (×6).", "Bader_charges_e": ["Mo +0.52"], "one_electron_levels_in_the_gap_eV": {"HSE06": ["1.00: empty, 70% on Mo, 30% on Te", "1.21 (×2): empty, 73% on Mo, 27% on Te"], "r²SCAN+rVV10 with spin–orbit coupling": ["0.61 (×2): empty", "0.67 (×4): empty", "0.95 (×2): empty"]}, "charge_correction_eV": 2.6, "nearest_atoms": ["Mo 0.00 0.00 0.01", "Mo 2.14 -1.24 0.00", "Mo 0.00 2.47 0.01", "Mo -2.14 -1.24 0.01", "Te 1.81 1.05 1.76", "Te -1.81 1.05 -1.75", "Te 1.81 1.05 -1.75", "Te 0.00 -2.10 1.76", "Te 0.00 -2.09 -1.75", "Te -1.82 1.05 1.76", "Mo 3.59 2.07 0.00", "Mo 0.00 -4.15 0.00", "Mo -3.60 2.08 0.01"], "next_states_found": [{"higher_by_eV": {"HSE06": 0.12}, "net_spin_μB": 2, "structure": "One Mo lies in the sheet's middle plane, in a hollow, with 3 Mo at 2.59 (×2) and 2.92 Å and 6 Te at 2.68 (×2), 2.75 (×2) and 2.84 (×2) Å. One Mo lies in the sheet's middle plane, in a hollow, with 3 Mo at 2.59 (×2) and 2.92 Å and 6 Te at 2.68 (×2), 2.75 (×2) and 2.84 (×2) Å. A site of Mo is empty, and around it Te–Te is 3.56 (×2), 3.70, 3.73 (×2) and 3.85 (×4) Å, against 3.51 and 3.57 Å in the perfect sheet."}, {"higher_by_eV": {"HSE06": 0.15}, "net_spin_μB": 0, "structure": "One Mo lies in the sheet's middle plane, in a hollow, with 3 Mo at 2.60 (×2) and 2.92 Å and 6 Te at 2.68 (×2), 2.75 (×2) and 2.84 (×2) Å. One Mo lies in the sheet's middle plane, in a hollow, with 3 Mo at 2.59 (×2) and 2.92 Å and 6 Te at 2.68 (×2), 2.75 (×2) and 2.84 (×2) Å. A site of Mo is empty, and around it Te–Te is 3.56 (×2), 3.70, 3.72 (×2) and 3.85 (×4) Å, against 3.51 and 3.57 Å in the perfect sheet. Its moments are opposed (a broken-symmetry state), so this isn't a true gap between multiplets."}]}, {"charge": 1, "method": "HSE06", "net_spin_μB": 1, "structure": "One Mo lies in the sheet's middle plane, in a hollow, with 3 Mo at 2.58, 2.62 and 2.87 Å and 6 Te at 2.69 (×2), 2.73 (×2) and 2.83 (×2) Å. One Mo lies in the sheet's middle plane, in a hollow, with 3 Mo at 2.58, 2.62 and 2.87 Å and 6 Te at 2.69 (×2), 2.73 (×2) and 2.83 (×2) Å. A site of Mo is empty, and around it Te–Te is 3.53 (×2), 3.68 (×2), 3.72 and 3.85 (×4) Å, against 3.51 and 3.57 Å in the perfect sheet.", "largest_moments_μB": ["Mo 0.51", "Mo 0.51", "Mo 0.19", "Mo -0.12", "Mo -0.12"], "Bader_charges_e": ["Mo +0.56", "Mo +0.56"], "one_electron_levels_in_the_gap_eV": {"HSE06": ["0.07: up, filled, 71% on Mo, 29% on Te", "1.11: up, empty, 70% on Mo, 30% on Te", "1.36: up, empty, 79% on Mo, 22% on Te", "1.39: up, empty, 68% on Mo, 32% on Te", "1.55 (×2): up, empty, 75% on Mo, 26% on Te", "0.11: down, filled, 72% on Mo, 28% on Te", "1.04: down, empty, 73% on Mo, 28% on Te", "1.18: down, empty, 70% on Mo, 30% on Te", "1.39 (×2): down, empty, 74% on Mo, 26% on Te", "1.55: down, empty, 75% on Mo, 26% on Te"], "r²SCAN+rVV10 with spin–orbit coupling": ["0.00: filled", "0.05: filled", "0.52: empty", "0.72: empty", "0.76: empty", "0.85 (×2): empty", "0.89 (×2): empty", "0.96 (×2): empty"]}, "charge_correction_eV": 0.66, "nearest_atoms": ["Mo -1.43 0.30 0.00", "Mo 1.43 0.29 0.00", "Mo -1.68 2.87 0.00", "Mo 1.68 2.87 0.00", "Mo 3.79 -0.85 0.00", "Mo -3.79 -0.85 0.00", "Te 1.84 -1.70 1.76", "Te 1.84 -1.70 -1.76", "Te -1.84 -1.70 1.76", "Te -1.84 -1.70 -1.76", "Te 0.00 1.68 1.86", "Te 0.00 1.68 -1.86", "Te 3.43 1.39 1.69", "Te 3.43 1.39 -1.69", "Te -3.43 1.39 1.69", "Te -3.43 1.39 -1.69", "Mo 1.80 -3.76 0.00", "Mo -1.80 -3.76 0.00"], "next_states_found": [{"higher_by_eV": {"HSE06": 0.28}, "net_spin_μB": 3, "structure": "One Mo lies in the sheet's middle plane, in a hollow, with 3 Mo at 2.60 (×2) and 2.92 Å and 6 Te at 2.67 (×2), 2.75 (×2) and 2.85 (×2) Å. One Mo lies in the sheet's middle plane, in a hollow, with 3 Mo at 2.60 (×2) and 2.92 Å and 6 Te at 2.67 (×2), 2.75 (×2) and 2.85 (×2) Å. A site of Mo is empty, and around it Te–Te is 3.57 (×2), 3.69, 3.75 (×2) and 3.85 (×4) Å, against 3.51 and 3.57 Å in the perfect sheet."}, {"higher_by_eV": {"HSE06": 0.31}, "net_spin_μB": 1, "structure": "One Mo lies in the sheet's middle plane, in a hollow, with 3 Mo at 2.47 and 2.52 (×2) Å and 6 Te at 2.70 (×4) and 2.76 (×2) Å. Of the host's atoms, these have drawn together: Mo–Mo from 3.51 to 3.08 Å, Mo–Mo from 3.51 to 3.09 Å and Mo–Mo from 3.51 to 3.15 Å (×2)."}]}, {"charge": 0, "method": "HSE06", "net_spin_μB": 0, "structure": "One Mo lies in the sheet's middle plane, in a hollow, with 3 Mo at 2.58, 2.62 and 2.85 Å and 6 Te at 2.68 (×2), 2.73 (×2) and 2.83 (×2) Å. One Mo lies in the sheet's middle plane, in a hollow, with 3 Mo at 2.58, 2.62 and 2.85 Å and 6 Te at 2.68 (×2), 2.73 (×2) and 2.83 (×2) Å. A site of Mo is empty, and around it Te–Te is 3.49 (×2), 3.60 (×2), 3.71 and 3.85 (×4) Å, against 3.51 and 3.57 Å in the perfect sheet.", "largest_moments_μB": ["Mo 0.66", "Mo -0.66", "Mo -0.06", "Mo 0.06"], "Bader_charges_e": ["Mo +0.56", "Mo +0.56"], "one_electron_levels_in_the_gap_eV": {"HSE06": ["0.13: up, filled, 72% on Mo, 28% on Te", "0.28: up, filled, 69% on Mo, 31% on Te", "1.22: up, empty, 70% on Mo, 30% on Te", "1.37: up, empty, 79% on Mo, 21% on Te", "1.44: up, empty, 67% on Mo, 33% on Te", "0.13: down, filled, 72% on Mo, 28% on Te", "0.28: down, filled, 69% on Mo, 31% on Te", "1.22: down, empty, 70% on Mo, 30% on Te", "1.37: down, empty, 79% on Mo, 21% on Te", "1.44: down, empty, 67% on Mo, 33% on Te"], "r²SCAN+rVV10 with spin–orbit coupling": ["0.06 (×2): filled", "0.27 (×2): filled", "0.81 (×2): empty", "0.90 (×4): empty"]}, "nearest_atoms": ["Mo -1.43 0.30 0.00", "Mo 1.43 0.30 0.00", "Mo -1.69 2.87 0.00", "Mo 1.69 2.87 0.00", "Mo 3.77 -0.86 0.00", "Mo -3.77 -0.86 0.00", "Te 1.80 -1.71 1.74", "Te 1.80 -1.71 -1.74", "Te -1.80 -1.71 1.74", "Te -1.80 -1.71 -1.74", "Te 0.00 1.70 1.86", "Te 0.00 1.70 -1.85", "Te 3.42 1.38 1.69", "Te 3.42 1.38 -1.69", "Te -3.42 1.38 1.69", "Te -3.42 1.38 -1.69", "Mo -1.81 -3.79 0.00", "Mo 1.81 -3.79 0.00"], "next_states_found": [{"higher_by_eV": {"HSE06": 0.15}, "net_spin_μB": 2, "structure": "One Mo lies in the sheet's middle plane, in a hollow, with 3 Mo at 2.58, 2.62 and 2.86 Å and 6 Te at 2.69 (×2), 2.73 (×2) and 2.84 (×2) Å. One Mo lies in the sheet's middle plane, in a hollow, with 3 Mo at 2.58, 2.62 and 2.86 Å and 6 Te at 2.69 (×2), 2.73 (×2) and 2.84 (×2) Å. A site of Mo is empty, and around it Te–Te is 3.51 (×2), 3.69 (×3) and 3.87 (×4) Å, against 3.51 and 3.57 Å in the perfect sheet."}]}, {"charge": -1, "method": "HSE06", "net_spin_μB": 1, "structure": "One Mo lies in the sheet's middle plane, in a hollow, with 3 Mo at 2.59, 2.61 and 2.85 Å and 6 Te at 2.69 (×2), 2.72 (×2) and 2.83 (×2) Å. One Mo lies in the sheet's middle plane, in a hollow, with 3 Mo at 2.59, 2.64 and 2.85 Å and 6 Te at 2.69 (×2), 2.72 (×2) and 2.82 (×2) Å. A site of Mo is empty, and around it Te–Te is 3.45, 3.48, 3.61 (×2), 3.72, 3.84 (×2) and 3.86 (×2) Å, against 3.51 and 3.57 Å in the perfect sheet.", "largest_moments_μB": ["Mo 0.86", "Mo 0.68", "Mo -0.66", "Mo 0.12", "Mo -0.08", "Mo 0.07", "Mo -0.06"], "Bader_charges_e": ["Mo +0.56", "Mo +0.55"], "one_electron_levels_in_the_gap_eV": {"HSE06": ["0.16: up, filled, 72% on Mo, 28% on Te", "0.27: up, filled, 69% on Mo, 31% on Te", "0.53: up, filled, 75% on Mo, 25% on Te", "1.30: up, empty, 73% on Mo, 27% on Te", "1.48: up, empty, 67% on Mo, 32% on Te", "0.17: down, filled, 72% on Mo, 28% on Te", "0.29: down, filled, 69% on Mo, 31% on Te", "1.29: down, empty, 70% on Mo, 30% on Te", "1.50: down, empty, 68% on Mo, 32% on Te"], "r²SCAN+rVV10 with spin–orbit coupling": ["0.11 (×2): filled", "0.30 (×2): filled", "0.63: filled", "0.87 (×2): empty", "0.96 (×2): empty"]}, "charge_correction_eV": 0.61, "nearest_atoms": ["Mo -1.42 0.30 0.00", "Mo 1.43 0.31 0.00", "Mo -1.69 2.88 0.00", "Mo 1.64 2.89 0.00", "Mo -3.77 -0.86 0.00", "Mo 3.80 -0.85 0.00", "Te -1.79 -1.71 1.74", "Te -1.79 -1.71 -1.74", "Te 1.82 -1.72 1.73", "Te 1.82 -1.72 -1.72", "Te 0.00 1.68 1.86", "Te 0.00 1.68 -1.86", "Te 3.41 1.39 1.68", "Te 3.41 1.39 -1.68", "Te -3.42 1.39 1.69", "Te -3.42 1.39 -1.69", "Mo -1.82 -3.80 0.00", "Mo 1.83 -3.82 0.00"], "next_states_found": [{"higher_by_eV": {"HSE06": 0.18}, "net_spin_μB": 3, "structure": "One Mo lies in the sheet's middle plane, in a hollow, with 3 Mo at 2.59, 2.64 and 2.87 Å and 6 Te at 2.69 (×2), 2.72 (×2) and 2.82 (×2) Å. One Mo lies in the sheet's middle plane, in a hollow, with 3 Mo at 2.58, 2.62 and 2.87 Å and 6 Te at 2.69 (×2), 2.72 (×2) and 2.84 (×2) Å. A site of Mo is empty, and around it Te–Te is 3.46, 3.50, 3.70 (×2), 3.72, 3.84 (×2) and 3.86 (×2) Å, against 3.51 and 3.57 Å in the perfect sheet."}]}, {"charge": -2, "method": "HSE06", "net_spin_μB": 2, "structure": "One Mo lies in the sheet's middle plane, in a hollow, with 3 Mo at 2.60, 2.64 and 2.86 Å and 6 Te at 2.69 (×2), 2.71 (×2) and 2.81 (×2) Å. One Mo lies in the sheet's middle plane, in a hollow, with 3 Mo at 2.60, 2.63 and 2.86 Å and 6 Te at 2.69 (×2), 2.71 (×2) and 2.81 (×2) Å. A site of Mo is empty, and around it Te–Te is 3.45 (×2), 3.63 (×2), 3.74 and 3.84 (×4) Å, against 3.51 and 3.57 Å in the perfect sheet. Of the host's atoms, these have drawn together: Mo–Mo from 3.51 to 3.13 Å and Mo–Mo from 3.51 to 3.14 Å.", "largest_moments_μB": ["Mo 0.88", "Mo 0.86", "Mo 0.70", "Mo -0.67", "Mo 0.14", "Mo 0.12", "Mo -0.08"], "Bader_charges_e": ["Mo +0.55", "Mo +0.55"], "one_electron_levels_in_the_gap_eV": {"HSE06": ["0.17: up, filled, 72% on Mo, 28% on Te", "0.28: up, filled, 69% on Mo, 31% on Te", "0.47: up, filled, 75% on Mo, 25% on Te", "0.53: up, filled, 74% on Mo, 26% on Te", "1.53: up, empty, 68% on Mo, 32% on Te", "0.20: down, filled, 72% on Mo, 28% on Te", "0.30: down, filled, 69% on Mo, 31% on Te", "1.48: down, empty, 65% on Mo, 35% on Te"], "r²SCAN+rVV10 with spin–orbit coupling": ["0.11: filled", "0.16: filled", "0.31 (×2): filled", "0.58: filled", "0.63: filled", "0.97: empty", "1.03 (×2): empty"]}, "charge_correction_eV": 2.52, "nearest_atoms": ["Mo -1.43 0.31 0.00", "Mo 1.43 0.31 0.00", "Mo -1.63 2.90 0.00", "Mo 1.63 2.90 0.00", "Mo 3.79 -0.85 0.00", "Mo -3.80 -0.85 0.00", "Te -1.82 -1.72 1.72", "Te -1.82 -1.72 -1.72", "Te 1.82 -1.72 1.72", "Te 1.82 -1.72 -1.72", "Te 0.00 1.66 1.87", "Te 0.00 1.66 -1.87", "Te -3.42 1.39 1.67", "Te 3.42 1.39 1.68", "Te 3.42 1.39 -1.68", "Te -3.42 1.39 -1.67", "Mo 1.84 -3.82 0.00", "Mo -1.84 -3.82 0.00"], "next_states_found": [{"higher_by_eV": {"HSE06": 0.0}, "net_spin_μB": 0, "structure": "One Mo lies in the sheet's middle plane, in a hollow, with 3 Mo at 2.60, 2.63 and 2.86 Å and 6 Te at 2.69 (×2), 2.71 (×2) and 2.81 (×2) Å. One Mo lies in the sheet's middle plane, in a hollow, with 3 Mo at 2.60, 2.63 and 2.86 Å and 6 Te at 2.69 (×2), 2.71 (×2) and 2.81 (×2) Å. A site of Mo is empty, and around it Te–Te is 3.45 (×2), 3.63 (×2), 3.74 and 3.84 (×4) Å, against 3.51 and 3.57 Å in the perfect sheet. Of the host's atoms, these have drawn together: Mo–Mo from 3.51 to 3.13 Å and Mo–Mo from 3.51 to 3.14 Å. Its moments are opposed (a broken-symmetry state), so this isn't a true gap between multiplets."}, {"higher_by_eV": {"HSE06": 0.29}, "net_spin_μB": 2, "structure": "One Mo lies in the sheet's middle plane, in a hollow, with 3 Mo at 2.61, 2.69 and 2.87 Å and 6 Te at 2.70 (×2), 2.72 (×2) and 2.76 (×2) Å. One Mo lies in the sheet's middle plane, in a hollow, with 3 Mo at 2.59, 2.61 and 2.87 Å and 6 Te at 2.69 (×2), 2.71 (×2) and 2.83 (×2) Å. A site of Mo is empty, and around it Te–Te is 3.46, 3.48, 3.62 (×2), 3.71, 3.83 (×2) and 3.86 (×2) Å, against 3.51 and 3.57 Å in the perfect sheet. Its moments are opposed (a broken-symmetry state), so this isn't a true gap between multiplets."}]}], "lowest_neutral_shapes_of_the_search": [{"method": "r²SCAN+rVV10, roughly, in the small cell", "above_the_lowest_eV": 0.0, "net_spin_μB": 0, "structure": "One Mo lies in the sheet's middle plane, in a hollow, with 3 Mo at 2.60, 2.64 and 2.85 Å and 6 Te at 2.69 (×2), 2.73 (×2) and 2.83 (×2) Å. One Mo lies in the sheet's middle plane, in a hollow, with 3 Mo at 2.60, 2.66 and 2.85 Å and 6 Te at 2.69 (×2), 2.74 (×2) and 2.84 (×2) Å. A site of Mo is empty, and around it Te–Te is 3.48, 3.51, 3.63 (×2), 3.73 and 3.87 (×4) Å, against 3.54 and 3.59 Å in the perfect sheet."}, {"method": "r²SCAN+rVV10, roughly, in the small cell", "above_the_lowest_eV": 0.18, "net_spin_μB": 2, "structure": "One Mo lies in the sheet's middle plane, in a hollow, with 3 Mo at 2.61, 2.65 and 2.85 Å and 6 Te at 2.69 (×2), 2.74 (×2) and 2.83 (×2) Å. One Mo lies in the sheet's middle plane, in a hollow, with 3 Mo at 2.61, 2.66 and 2.85 Å and 6 Te at 2.69 (×2), 2.74 (×2) and 2.84 (×2) Å. A site of Mo is empty, and around it Te–Te is 3.51, 3.53, 3.71, 3.73 (×2) and 3.90 (×4) Å, against 3.54 and 3.59 Å in the perfect sheet."}, {"method": "r²SCAN+rVV10, roughly, in the small cell", "above_the_lowest_eV": 0.56, "net_spin_μB": 2, "structure": "One Mo lies in the sheet's middle plane, in a hollow, with 3 Mo at 2.50 and 2.53 (×2) Å and 6 Te at 2.71 (×4) and 2.76 (×2) Å. Of the host's atoms, these have drawn together: Mo–Mo from 3.54 to 3.15 Å (×3), Mo–Mo from 3.54 to 3.16 Å and Mo–Mo from 3.54 to 3.18 Å (×2)."}, {"method": "r²SCAN+rVV10, roughly, in the small cell", "above_the_lowest_eV": 1.69, "net_spin_μB": 0, "structure": "One Mo lies 0.51 Å from the sheet's middle plane, in a hollow, with 3 Mo at 2.50 Å and 5 Te at 2.66, 2.70 (×2) and 2.77 (×2) Å. Of the host's atoms, these have drawn together: Mo–Mo from 3.54 to 3.05 Å (×2) and Mo–Mo from 3.54 to 3.16 Å (×2). Of the host's atoms, these have drawn apart: Mo–Te from 2.72 to 3.78 Å and Mo–Te from 2.72 to 3.79 Å."}], "run_times": ["r²SCAN+rVV10 single point in our DFT code (36 atoms): 14 s on 4 vCPUs (AMD EPYC).", "r²SCAN+rVV10 rough relaxations of the search, up to eight in turn, in our DFT code, 21 runs (37 atoms): 49 to 1,783 s each on 4 vCPUs (AMD EPYC).", "relaxations with a learned potential, and not DFT (37 atoms): 12 s on one shared H100.", "relaxations with the learned potential PET-MAD, and not DFT (37 atoms): 60 s on 16 vCPUs (Intel Xeon).", "r²SCAN+rVV10 single point in our DFT code, 7 runs (108 to 109 atoms): 39 to 152 s each on 16 vCPUs (AMD EPYC).", "r²SCAN+rVV10 relaxation in our DFT code, 15 runs (109 atoms): 60 to 362 s each on 16 vCPUs (AMD EPYC).", "HSE06 single point in our DFT code (108 atoms): 14 s on one H100.", "HSE06 relaxation in our DFT code, 19 runs (109 atoms): 11 to 35 s each on one H200.", "HSE06 relaxation in our DFT code (109 atoms): 29 s on one H100.", "HSE06 search for a lower electronic state in our DFT code (109 atoms): 62 s on one H100.", "r²SCAN+rVV10 search for a lower electronic state in our DFT code, 5 runs (109 atoms): 332 to 531 s each on 16 vCPUs (AMD EPYC).", "screened hybrid single point in our DFT code (108 atoms): 31 s on one H200.", "screened hybrid single point with a search for a lower electronic state in our DFT code, 5 runs (109 atoms): 47 to 172 s each on one H200.", "rev-vdW-DF2 single point in our DFT code (108 atoms): 26 s on 16 vCPUs (AMD EPYC).", "rev-vdW-DF2 relaxation with a search for a lower electronic state in our DFT code, 5 runs (109 atoms): 55 to 247 s each on 16 vCPUs (AMD EPYC).", "r²SCAN+rVV10 spin–orbit single point in our DFT code (108 atoms): 15 s on one H200.", "r²SCAN+rVV10 spin–orbit single point with a search for a lower electronic state in our DFT code, 4 runs (109 atoms): 22 to 74 s each on one H200.", "HSE06 search for a lower electronic state in our DFT code, 4 runs (109 atoms): 48 to 56 s each on one H200.", "r²SCAN+rVV10 spin–orbit single point with a search for a lower electronic state in our DFT code (109 atoms): 25 s on one H100."]}